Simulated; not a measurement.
{"material": "amorphous SiO₂/largely crystalline HfO₂ with an oxide layer of 50% Ce and 50% Gd", "family": "dipole layers between amorphous silica and largely crystalline hafnia", "design": {"dopant": "Ce", "codopant": "Gd", "share": 50}, "added_cations_1e14_per_cm2": {"Ce": 3.63, "Gd": 3.63}, "method": "Learned potentials made this structure. NEP89 quenched the two films, and PET-MAD relaxed them, and then, with every mass set to 25 u, melted the middle of the stack at 5000 K, held it at 3200 K for 4.5 ps, cooled it to 1400 K in 9 ps and then to 100 K, and relaxed it. r²SCAN in VASP at 420 eV (PAW, Γ point, dipole correction) then relaxed it for up to 12 steps, towards 0.12 eV/Å. Atoms tagged 0 stayed where the potentials put them, and those tagged 2 moved as one body. A threshold shift is the vacuum step of a blank, which is the same stack with a layer of HfO₂, less this stack's. The learned potential is poor for open 4f shells, so it melted Y in place of Gd, and only the DFT relaxation tells the two apart. There Gd is trivalent, with its 4f electrons held in the core, so their levels are left out of the gap. Our DFT code has no PAW file of Eu, Gd or Yb with 4f in the core, so VASP calculated these cells. The undoped ones are our DFT code's.", "check_against_measurements": "This method missed its check: for six elements, differences between mean shifts were 0.32 V off, where 0.25 was allowed and predicting no change gives 0.44. That supports a large change's direction, and not its size. The other quantities are unchecked. No measured shift was compared for Ce. Measured with Gd alone, in other stacks: about −0.35 V from a cap of unknown dose, though +0.11 V without the gate's silicon overlayer (Caraveo-Frescas et al., Applied Physics Letters, 2012).", "limits": "There is no silicon channel, gate metal or fixed charge, and the layer was put at the interface by hand. The potentials have no explicit long-range electrostatics. PET-MAD's energies favour large dipoles more than r²SCAN's do, so it probably exaggerates differences between layers. The slab's free faces can set its gap. The melt's height is fixed by an assumed volume for each oxide, which the added thickness mostly repeats.", "note": "This is one small glass. Its step scatters from glass to glass by 0.6 to 1.2 V, depending on the layer, so only the mean of many is a prediction. A state's shares are of its weight inside VASP's PAW spheres, and another division would give other shares.", "zero_of_the_shifts": "The blank only adds HfO₂ to HfO₂, which should shift nothing, yet its vacuum step lies 0.26 ± 0.05 V from that of the stack with no layer, for an unknown cause. So the zero of these shifts is unsure by about that much, and those from the blank were mostly more negative than the measured ones.", "threshold_shift_of_all_cells_V": {"mean": -0.372, "standard_error": 0.061, "cells": 125, "mean_from_the_stack_with_no_layer": -0.116}, "r2SCAN": {"vacuum_step_hafnia_less_silica_eV": -0.948, "slab_gap_eV": 1.355, "highest_filled_state_shares": {"O": 0.92, "Si": 0.0, "Hf": 0.05, "Ce": 0.02, "Gd": 0.01}, "lowest_empty_state_shares": {"O": 0.0, "Si": 0.0, "Hf": 0.0, "Ce": 1.0, "Gd": 0.0}, "threshold_shift_V": -0.028, "largest_force_left_eV_per_angstrom": 0.4, "dopants": {"Ce": {"effective_coordination_number": 5.3, "oxygen_bond_angstrom": 2.238, "share_of_its_oxygens_on_Si": 0.4, "share_of_its_oxygens_on_Hf": 0.65}, "Gd": {"effective_coordination_number": 5.45, "oxygen_bond_angstrom": 2.299, "share_of_its_oxygens_on_Si": 0.33, "share_of_its_oxygens_on_Hf": 0.67}}, "Si_O_Si_bridges": 40, "oxygens_on_one_Si": 16, "O_O_bonds": 0}, "structure_from_the_learned_potentials": {"cell_angstrom": [10.5, 10.5, 30.0], "elements": "O O O O O O Si O Si Si Si O O O O O Si Si Si O O O O O O Si Si Si O O O Si O O O O Si O O O O Si O O O O Si Si O O Si Si O O Si O O O O O Si Si Si Si O O O Si O O O Si O O Hf O O Hf O Hf O O O Hf O Hf O O O O Hf O Hf Hf Hf Hf O O O O O O Hf O O O Hf O Hf O O O O Hf O O Hf Hf O O O Hf O O Hf O Hf O O O Hf Hf O O O Hf Hf O O O O Hf O O O O O Ce O O O O Gd Ce O O O Gd O Ce Gd Ce O Gd O O", "tags": "1011100110110100010100100110001000010111100100001000111100111110010101012111221222212211122121112112112221111211222212122112211221112212211122211111111111111111111111", "positions_angstrom": [[7.978, 2.711, 10.009], [5.072, 6.774, 6.764], [6.576, 4.834, 9.093], [9.928, 0.628, 15.358], [7.514, 7.409, 11.128], [7.881, 7.636, 6.427], [1.552, 8.604, 6.77], [5.666, 9.227, 10.649], [5.035, 5.17, 9.607], [4.148, 9.952, 6.602], [6.503, 10.482, 11.274], [5.105, 6.626, 10.351], [2.979, 3.093, 6.671], [3.648, 2.353, 12.374], [3.766, 5.393, 8.494], [9.77, 1.144, 8.859], [4.413, 2.364, 6.903], [7.034, 5.101, 17.296], [8.202, 1.289, 9.263], [4.712, 3.953, 10.65], [1.189, 4.68, 8.253], [5.832, 3.13, 6.595], [1.614, 0.847, 12.214], [2.469, 7.542, 7.634], [9.342, 5.638, 5.706], [7.735, 6.226, 12.245], [3.188, 0.795, 12.091], [9.357, 4.074, 6.153], [6.7, 7.83, 8.619], [0.802, 9.751, 7.633], [1.007, 6.409, 10.349], [0.252, 5.694, 9.114], [4.373, 0.968, 6.055], [9.897, 6.681, 8.114], [2.63, 5.498, 6.171], [8.938, 2.933, 14.26], [3.447, 0.871, 9.056], [5.571, 8.881, 14.732], [0.418, 10.037, 10.365], [5.819, 1.463, 11.255], [6.649, 6.33, 13.452], [7.42, 2.819, 6.875], [1.883, 1.278, 8.873], [5.858, 3.407, 13.076], [0.444, 3.66, 6.065], [4.423, 2.023, 8.491], [1.805, 4.212, 6.796], [0.62, 0.262, 8.872], [8.226, 8.968, 14.716], [3.784, 10.035, 8.195], [9.432, 7.019, 6.574], [6.34, 7.835, 7.041], [3.779, 10.239, 13.12], [9.478, 4.878, 9.779], [6.244, 7.785, 10.183], [7.549, 4.822, 11.452], [8.34, 2.939, 5.467], [7.462, 1.465, 7.808], [1.014, 2.418, 14.59], [3.594, 0.444, 10.58], [5.146, 2.856, 11.786], [7.954, 4.334, 9.948], [6.895, 9.807, 14.351], [3.541, 6.37, 7.219], [8.438, 3.956, 7.551], [7.746, 0.095, 10.213], [2.795, 9.296, 5.897], [10.036, 1.754, 14.165], [5.598, 9.187, 6.477], [9.776, 0.93, 12.734], [0.24, 7.899, 6.03], [0.329, 10.411, 11.966], [7.714, 3.118, 22.515], [3.647, 4.946, 20.975], [5.024, 6.484, 20.302], [3.364, 7.824, 15.696], [7.714, 10.12, 22.516], [3.876, 1.365, 23.012], [4.719, 3.928, 15.495], [1.21, 6.614, 24.108], [7.758, 1.367, 24.472], [10.242, 6.616, 22.714], [10.242, 3.116, 22.716], [8.176, 6.537, 20.309], [2.505, 4.864, 24.484], [1.211, 3.114, 24.108], [10.318, 8.315, 16.85], [6.478, 5.08, 20.512], [8.757, 3.073, 18.907], [7.758, 4.866, 24.471], [6.465, 3.113, 24.102], [3.715, 8.051, 20.794], [9.128, 4.865, 23.0], [1.965, 6.705, 20.192], [10.189, 9.079, 14.978], [2.613, 3.122, 20.356], [0.064, 1.364, 24.528], [1.092, 8.515, 20.563], [1.276, 4.742, 19.813], [5.318, 1.363, 24.533], [6.671, 0.72, 15.069], [1.79, 7.565, 18.354], [1.211, 10.113, 24.108], [0.064, 4.865, 24.53], [2.464, 6.618, 22.526], [6.518, 7.769, 19.892], [1.619, 6.944, 16.455], [8.994, 4.74, 20.886], [4.212, 4.487, 17.483], [10.24, 10.114, 22.717], [6.961, 10.078, 12.738], [3.333, 3.088, 18.502], [4.989, 10.114, 22.72], [6.465, 6.613, 24.101], [2.505, 1.368, 24.485], [5.318, 8.363, 24.533], [10.135, 4.632, 18.562], [9.128, 1.365, 23.0], [8.867, 1.423, 20.904], [2.463, 3.119, 22.525], [7.715, 6.618, 22.515], [10.4, 8.657, 18.867], [3.542, 1.0, 15.986], [2.506, 8.366, 24.482], [3.877, 8.364, 23.011], [10.124, 6.649, 19.417], [3.647, 9.816, 15.05], [5.318, 4.864, 24.533], [7.757, 8.366, 24.47], [3.872, 6.073, 18.767], [10.098, 1.451, 19.222], [7.42, 3.212, 20.384], [0.064, 8.363, 24.53], [4.989, 3.114, 22.72], [8.886, 8.431, 20.813], [6.465, 10.113, 24.102], [9.128, 8.364, 23.0], [1.649, 9.76, 15.322], [5.836, 6.121, 16.829], [1.144, 1.697, 20.446], [4.989, 6.613, 22.719], [3.876, 4.864, 23.012], [2.463, 10.12, 22.526], [0.554, 7.129, 14.681], [0.305, 9.017, 12.813], [8.974, 10.218, 18.81], [0.45, 2.723, 17.88], [2.866, 3.937, 14.215], [1.038, 10.446, 18.499], [7.796, 4.588, 15.964], [6.422, 1.466, 20.072], [9.222, 6.258, 12.903], [9.672, 5.007, 14.792], [7.334, 10.133, 20.286], [3.703, 1.451, 20.915], [3.395, 5.839, 13.448], [8.124, 5.702, 18.342], [6.704, 2.828, 14.934], [0.978, 4.794, 13.381], [1.03, 6.7, 12.486], [2.44, 10.253, 20.322], [5.038, 6.614, 14.8], [2.71, 5.234, 16.22], [1.466, 1.202, 16.513], [6.162, 3.898, 17.99], [0.124, 5.397, 16.79]]}, "structure_after_r2SCAN": {"cell_angstrom": [10.5, 10.5, 30.0], "elements": "O O O O O O Si O Si Si Si O O O O O Si Si Si O O O O O O Si Si Si O O O Si O O O O Si O O O O Si O O O O Si Si O O Si Si O O Si O O O O O Si Si Si Si O O O Si O O O Si O O Hf O O Hf O Hf O O O Hf O Hf O O O O Hf O Hf Hf Hf Hf O O O O O O Hf O O O Hf O Hf O O O O Hf O O Hf Hf O O O Hf O O Hf O Hf O O O Hf Hf O O O Hf Hf O O O O Hf O O O O O Ce O O O O Gd Ce O O O Gd O Ce Gd Ce O Gd O O", "tags": "1011100110110100010100100110001000010111100100001000111100111110010101012111221222212211122121112112112221111211222212122112211221112212211122211111111111111111111111", "positions_angstrom": [[7.972, 2.722, 9.99], [5.072, 6.774, 6.764], [6.59, 4.856, 9.042], [9.901, 0.617, 15.323], [7.532, 7.459, 11.088], [7.881, 7.636, 6.427], [1.552, 8.604, 6.77], [5.646, 9.232, 10.665], [5.053, 5.188, 9.574], [4.148, 9.952, 6.602], [6.493, 10.494, 11.264], [5.115, 6.638, 10.338], [2.979, 3.093, 6.671], [3.629, 2.414, 12.252], [3.766, 5.393, 8.494], [9.77, 1.144, 8.859], [4.413, 2.364, 6.903], [6.843, 5.022, 17.068], [8.202, 1.289, 9.263], [4.738, 3.974, 10.604], [1.189, 4.68, 8.253], [5.832, 3.13, 6.595], [1.67, 0.772, 12.236], [2.469, 7.542, 7.634], [9.342, 5.638, 5.706], [7.753, 6.26, 12.177], [3.245, 0.811, 12.105], [9.357, 4.074, 6.153], [6.7, 7.83, 8.619], [0.802, 9.751, 7.633], [1.038, 6.442, 10.298], [0.252, 5.694, 9.114], [4.373, 0.968, 6.055], [9.897, 6.681, 8.114], [2.63, 5.498, 6.171], [8.907, 2.884, 14.183], [3.447, 0.871, 9.056], [5.547, 8.789, 14.608], [0.439, 10.024, 10.343], [5.811, 1.474, 11.22], [6.666, 6.343, 13.378], [7.42, 2.819, 6.875], [1.883, 1.278, 8.873], [5.87, 3.423, 13.033], [0.444, 3.66, 6.065], [4.423, 2.023, 8.491], [1.805, 4.212, 6.796], [0.62, 0.262, 8.872], [8.256, 8.932, 14.619], [3.784, 10.035, 8.195], [9.432, 7.019, 6.574], [6.34, 7.835, 7.041], [3.921, 10.471, 13.27], [9.498, 4.864, 9.772], [6.242, 7.808, 10.171], [7.55, 4.856, 11.395], [8.34, 2.939, 5.467], [7.462, 1.465, 7.808], [1.011, 2.403, 14.516], [3.598, 0.418, 10.582], [5.164, 2.883, 11.736], [7.963, 4.343, 9.904], [6.89, 9.737, 14.323], [3.541, 6.37, 7.219], [8.438, 3.956, 7.551], [7.737, 0.095, 10.206], [2.795, 9.296, 5.897], [10.021, 1.726, 14.129], [5.598, 9.187, 6.477], [9.807, 0.916, 12.681], [0.24, 7.899, 6.03], [0.361, 10.396, 11.933], [7.338, 3.184, 22.19], [3.273, 5.012, 20.631], [4.604, 6.513, 19.94], [3.262, 7.795, 15.618], [7.338, 10.185, 22.191], [3.5, 1.43, 22.687], [4.36, 3.384, 15.336], [0.834, 6.679, 23.782], [7.382, 1.432, 24.147], [9.866, 6.681, 22.388], [9.866, 3.181, 22.39], [7.758, 6.608, 20.03], [2.129, 4.93, 24.158], [0.835, 3.179, 23.783], [10.31, 8.293, 16.685], [6.112, 5.15, 20.188], [8.434, 3.116, 18.641], [7.382, 4.931, 24.146], [6.089, 3.178, 23.777], [3.323, 8.091, 20.501], [8.752, 4.93, 22.675], [1.356, 6.776, 20.164], [10.226, 9.111, 14.861], [2.23, 3.154, 20.072], [-0.312, 1.429, 24.203], [0.644, 8.654, 20.378], [0.878, 4.772, 19.686], [4.942, 1.428, 24.208], [6.633, 0.582, 15.153], [1.617, 7.518, 18.319], [0.835, 10.178, 23.783], [-0.312, 4.931, 24.204], [2.088, 6.683, 22.201], [6.128, 7.82, 19.606], [1.54, 6.855, 16.433], [8.624, 4.809, 20.563], [4.008, 4.311, 17.174], [9.864, 10.179, 22.392], [6.958, 10.127, 12.733], [2.906, 3.048, 18.164], [4.613, 10.179, 22.395], [6.089, 6.678, 23.776], [2.129, 1.433, 24.16], [4.942, 8.428, 24.208], [9.818, 4.664, 18.414], [8.752, 1.43, 22.675], [8.496, 1.468, 20.588], [2.087, 3.184, 22.2], [7.339, 6.683, 22.19], [10.069, 8.731, 18.641], [3.578, 0.458, 16.633], [2.13, 8.432, 24.157], [3.501, 8.429, 22.686], [9.814, 6.724, 19.236], [3.62, 9.748, 15.156], [4.942, 4.929, 24.208], [7.381, 8.431, 24.145], [3.865, 5.984, 18.252], [9.76, 1.492, 18.953], [7.053, 3.27, 20.068], [-0.312, 8.428, 24.205], [4.613, 3.179, 22.395], [8.483, 8.495, 20.498], [6.089, 10.178, 23.777], [8.752, 8.429, 22.675], [1.65, 9.91, 15.091], [5.654, 5.882, 16.339], [0.796, 1.746, 20.162], [4.613, 6.678, 22.394], [3.5, 4.929, 22.687], [2.087, 10.185, 22.201], [0.602, 7.128, 14.601], [0.297, 8.986, 12.742], [8.653, 10.247, 18.51], [0.151, 2.804, 17.7], [2.697, 3.905, 13.968], [0.716, 10.471, 18.263], [7.771, 4.436, 15.889], [6.09, 1.538, 19.719], [9.238, 6.323, 12.818], [9.578, 5.007, 14.682], [6.968, 10.18, 19.955], [3.355, 1.533, 20.608], [3.211, 5.945, 13.176], [7.83, 5.789, 18.092], [6.616, 2.696, 14.908], [0.868, 4.736, 13.223], [1.033, 6.732, 12.431], [2.235, 10.216, 19.958], [4.878, 6.675, 14.48], [2.609, 5.17, 15.889], [1.518, 1.289, 16.555], [5.964, 3.815, 17.758], [0.023, 5.443, 16.703]]}, "run_times": ["melt and quench of 2 cells with the learned potential PET-MAD, 64 runs (166 atoms): 2,301 to 6,951 s each on 4 vCPUs (AMD EPYC, Intel Xeon).", "r²SCAN relaxation in VASP, 128 runs (166 atoms): 1,410 to 22,341 s each on 16 vCPUs (AMD EPYC, Intel Xeon).", "HSE06 single point in VASP, 4 runs (166 atoms): 1,555 to 2,785 s each on 16 vCPUs (AMD EPYC, Intel Xeon)."]}